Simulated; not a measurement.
{"formula": "CsLi2F3", "space_group": "Cmcm", "property": "spin–orbit splittings at the band edges", "method": {"name": "r²SCAN with spin–orbit coupling", "program": "dft", "known_error": "In our tests on 11 semiconductors with no atom heavier than tellurium, r²SCAN's split-off energies were typically 5% under the measured ones (in Carrier and Wei, arXiv:cond-mat/0403409), while its gaps are usually too narrow, and its spin splittings have had only one test against measurement (Sakano et al., arXiv:1205.3005)."}, "notes": ["The bands, and so the gap, were made self-consistent with spin–orbit coupling, with no atom moved.", "The crystal has an inversion, which with time reversal keeps every level twofold, so no band's spins are split.", "The remaining notes are on the crystal's structure and ground state.", "The gap of a halide in r²SCAN is typically 25 to 35% too narrow, by our tests."], "caution": "Some of these results are doubtful; see the notes after them.", "values": {"r²SCAN_gap_without_the_coupling_eV": 7.57, "r²SCAN_gap_with_the_coupling_eV": 7.56, "valence_top_at": "Γ", "conduction_bottom_at": "Γ", "valence_spin_splitting_meV": 0, "valence_spin_splitting_coefficient_α_eV_Å": 0, "conduction_spin_splitting_meV": 0, "conduction_spin_splitting_coefficient_α_eV_Å": 0}, "structure": {"cell": {"a": 8.068, "b": 10.039, "c": 4.807}, "sites": [["Cs", "4c", 0, 0.1803, 0.25], ["Li", "8e", 0.3441, 0, 0], ["F", "4c", 0, 0.5734, 0.25], ["F", "8g", 0.2282, 0.9056, 0.25]], "relaxed_in": "r²SCAN", "starting_structure": "a calculated one from the Alexandria database"}, "ground_state": {"method": "r²SCAN", "program": "dft", "energy_above_hull_meV_per_atom": 47, "magnetic_order": "none"}, "notes_on_the_results": {"notes": ["Without the coupling, the valence edge at Γ has three levels within 88 meV. With it, the second pair of levels there lies 54 meV lower than the first, and the third 115 meV lower. The closest fit to one threefold level has a split-off energy of 67 meV. That doesn't count as a value, since without the coupling another level lies only 56 meV beyond them, and may be among those pairs.", "Without the coupling, the conduction edge isn't a threefold level that lies clear of the other bands, so it gets no split-off energy.", "The remaining notes are on the crystal's structure and ground state.", "Learned potentials relaxed some other structures of this formula and put them higher, and DFT didn't calculate them, so one may still be lower."]}, "run_times": {"this_property": ["r²SCAN+SOC single point with band energies (12 atoms, 54 k-points, with a search for the band edges over many further k-points): 10 s on 16 vCPUs (Intel Xeon)."]}}